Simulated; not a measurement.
{"formula": "LaAuSn", "space_group": "P-6m2", "property": "relaxed structure and formation energy", "method": {"name": "r²SCAN", "program": "our DFT code", "known_error": "On alloys and other crystals with few anions or none in our tests, it missed measured formation enthalpies by 0.05 eV per atom and volumes by 1.5% on average. Its competing phases and elements may have used any of our builds. Put on one zero, their energies agreed within 0.13 meV per atom in nine of ten, but about one magnetic run in fifty ended in another state."}, "notes": ["The values with spin–orbit coupling rest on a further run, with no atom moved. All the others leave it out. In our tests on six compounds, our DFT code and VASP differed by 0.01 eV per atom on average in the coupling's effect on the formation energy.", "The hull is built from a list of measured and predicted phases of these elements, in the same method. Most of those were relaxed by a learned potential and then loosely by DFT, which in a few left the potential's cell as it was.", "In our tests the cohesive energies of 22 transition metals missed by 0.4 eV per atom on average, and a compound carries its elements' errors in proportion.", "The states at the Fermi level are averaged over about 0.1 eV.", "The formation energy is relative to double hcp La, fcc Au and grey Sn.", "r²SCAN puts grey tin, the reference for Sn, about 0.1 eV per atom too far below white tin, the metal (against the real difference in Mehl et al., arXiv:2010.07168). So a metal's formation energy can be about 0.1 eV too high for each Sn atom, as our fit to measured intermetallics also finds, with a wide scatter. That changes its energy above the hull only where elemental Sn is a competing phase."], "structure": {"cell": {"a": 4.707, "c": 4.187}, "sites": [["La", "1a", 0, 0, 0], ["Au", "1d", "1/3", "2/3", 0.5], ["Sn", "1f", "2/3", "1/3", 0.5]], "relaxed_in": "r²SCAN", "before_relaxation": {"source": "a calculated one from the Alexandria database", "space_group": "Imm2", "cell": {"a": 4.821, "b": 7.857, "c": 8.295}, "sites": [["La", "2a", 0, 0, 0], ["La", "2b", 0, 0.5, 0.0446], ["Au", "4d", 0, 0.2066, 0.3513], ["Sn", "4d", 0, 0.2709, 0.6825]]}}, "values": {"formation_energy_eV_per_atom": -0.906, "energy_above_hull_meV_per_atom": 50, "cohesive_energy_eV_per_atom": 4.44, "band_gap_eV": 0.0, "states_at_fermi_level_per_eV_per_atom": 0.74, "unenhanced_sommerfeld_coefficient_mJ_per_K2_per_mol_of_atoms": 1.75, "density_g_per_cm3": 9.4, "volume_Å3_per_atom": 26.78, "magnetic_order": "none", "formation_energy_with_spin_orbit_eV_per_atom": -0.925, "band_gap_with_spin_orbit_eV": 0.0, "states_at_fermi_level_with_spin_orbit_per_eV_per_atom": 0.73, "dimensions_of_bonding": 3, "is_polar": false, "nearest_neighbours_Å": {"Au–Sn": 2.72, "La–Au": 3.43}, "neighbours": {"La": "6 Au at 3.43 Å and 6 Sn at 3.43 Å", "Au": "3 Sn at 2.72 Å and 6 La at 3.43 Å", "Sn": "3 Au at 2.72 Å and 6 La at 3.43 Å"}, "lowest_mixture_of_other_formulas": [{"formula": "La3Au4Sn2", "space_group": "C2/m", "share_of_atoms": 0.562, "formation_energy_eV_per_atom": -0.916, "structure_is_from": "Alexandria"}, {"formula": "La3Au4Sn4", "space_group": "Immm", "share_of_atoms": 0.229, "formation_energy_eV_per_atom": -0.812, "structure_is_by_analogy": true}, {"formula": "La2Sn3", "space_group": "P-1", "share_of_atoms": 0.208, "formation_energy_eV_per_atom": -0.837, "structure_is_from": "the Materials Project"}], "energy_above_that_mixture_meV_per_atom": -30}, "notes_on_the_results": {"notes": ["DFT reaches this structure both by itself and after a learned potential has taken the relaxation's first steps. No distortion of lower symmetry was looked for, except any that an order of spins or orbitals brings, so the crystal may be unstable against one.", "The crystal's relaxation began in space group Imm2 with 6 atoms in the primitive cell, and ended within 0.03 Å of the higher symmetry of space group P-6m2.", "The crystal lies 50 meV per atom above another structure of this formula, one from the Materials Project in space group P6_3mc. That structure has a formation energy of −0.956 eV per atom and 26.4 Å³ per atom, and is listed with 6 atoms in its primitive cell. On its own mesh of k-points, that structure's gap is zero in r²SCAN. The Materials Project or the COD lists a sample in that space group.", "No lower state came from starting with parallel or opposed spins."]}, "run_times": {"relaxation_and_ground_state": ["The learned potential PET-MAD, first guess at the structure, which DFT may not use (6 atoms): 10 s on 4 vCPUs (AMD EPYC).", "Our DFT code, r²SCAN single point, 20 runs: from 3 s (3 atoms, 768 k-points, light settings) to 25 s (6 atoms, 72 k-points, spin-polarised) on 4 vCPUs, summing to 3.3 min.", "Our DFT code, r²SCAN single point, 2 runs (12 atoms, 128 k-points, spin-polarised, light settings): 11 s each on 16 vCPUs (AMD EPYC).", "Our DFT code, r²SCAN relaxation, 4 runs: from 8 s (3 atoms, 3,136 k-points, 6 steps) to 49 s (6 atoms, 256 k-points, spin-polarised, 7 steps) on 16 vCPUs, summing to 96 s.", "Our DFT code, r²SCAN relaxation, 2 runs (6 steps): 7 s (3 atoms, 576 k-points) and 21 s (6 atoms, 96 k-points) on 4 vCPUs.", "Our DFT code, r²SCAN single point with band energies (3 atoms, 810 k-points, bands at 224 k-points): 6 s on 4 vCPUs (AMD EPYC).", "Our DFT code, r²SCAN single point with density of states (3 atoms, 2,016 k-points): 8 s on 4 vCPUs (AMD EPYC).", "Our DFT code, r²SCAN+SOC single point with density of states (3 atoms, 2,016 k-points): 8 s on 16 vCPUs (AMD EPYC).", "Together these used 50 vCPU-minutes."]}}